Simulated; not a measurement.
{"formula": "Tm6FeSb2", "space_group": "P-62m", "property": "Bader charges", "method": {"name": "r²SCAN+rVV10, with Bader's analysis of the density", "program": "our DFT code", "known_error": "In our tests on ten compounds of lanthanides with 4f in the core, our DFT code's charge on the lanthanide was 0.03 to 0.08 e higher than VASP's, and no other element's differed by more."}, "notes": ["Sites are numbered by element in the order of the structure's list, and are given only where an element's atoms differ by 0.05 e or more.", "A Bader charge is not an oxidation state: in a salt it's usually smaller, and in an alloy it also counts how the atoms share the space.", "Our own script averages the atoms' charges, and gives any maximum of the density on a bond between two like atoms of a non-metal or metalloid to those atoms.", "Electrons between the atoms, as in an electride, count as an atom's unless the density has a maximum there.", "The values leave out spin–orbit coupling.", "The remaining notes are on the crystal's structure and ground state.", "Tm is calculated as trivalent, with its 4f electrons held in the core, so their moment and levels are left out. Its PAW file is pslibrary's, regenerated with an added f projector that was set by agreement with VASP.", "The ground state's values with spin–orbit coupling are our DFT code's without it, plus the changes that VASP finds in r²SCAN, since our DFT code can't add it with our PAW files that hold 4f electrons in the core.", "r²SCAN+rVV10 can give a metal moments that are too large, or that the real one lacks, and can choose the wrong order."], "structure": {"cell": {"a": 8.023, "c": 4.097}, "sites": [["Tm", "3f", 0.3967, 0, 0], ["Tm", "3g", 0.763, 0, 0.5], ["Fe", "1a", 0, 0, 0], ["Sb", "2d", "1/3", "2/3", 0.5]], "relaxed_in": "r²SCAN+rVV10", "starting_structure": "a measured one from the Crystallography Open Database"}, "values": {"mean_charges_e": {"Tm": 1.12, "Fe": -2.64, "Sb": -2.03}, "charges_of_unlike_sites_e": {"Tm1": 1.23, "Tm2": 1.0}, "mean_basin_volumes_Å3": {"Tm": 19.9, "Fe": 31.8, "Sb": 38.5}}, "ground_state": {"method": "r²SCAN+rVV10", "program": "our DFT code", "energy_above_hull_meV_per_atom": 0, "magnetic_order_without_4f_moments": "ferromagnetic"}, "run_times": {"this_property": ["Our DFT code, r²SCAN+rVV10 single point with Bader charges (9 atoms, 576 k-points, spin-polarised): 66 s on 16 vCPUs (AMD EPYC)."]}}